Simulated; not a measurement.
{"formula": "Pd8SbAs2", "space_group": "C2/m", "property": "electric field gradients and quadrupole couplings", "method": {"name": "r²SCAN", "program": "dft", "known_error": "In our tests on 74 crystals, 83 quadrupole couplings of various elements lay typically 10% from the measured ones, and within 25% four times in five, though small ones can be far off."}, "notes": ["The gradients are for atoms at rest. Vzz is the tensor's principal value of largest size. A coupling is the size of eQVzz/h, for the isotope's tabulated quadrupole moment Q (Stone, IAEA, INDC(NDS)-0833, 2021). A site's number counts its element's sites in the structure's order.", "Spin–orbit coupling is left out, which can move the gradients at and beside Sb. In our tests it moved some heavy elements' by next to nothing, and Bi's in Bi₂Se₃ by over half."], "caution": "Some of these results are doubtful; see the notes after them.", "structure": {"cell": {"a": 7.482, "b": 11.085, "c": 4.475, "beta": 106.46}, "sites": [["Pd", "4g", 0, 0.239, 0], ["Pd", "4i", 0.3738, 0, 0.1677], ["Pd", "8j", 0.1959, 0.128, 0.5954], ["Sb", "2a", 0, 0, 0], ["As", "4h", 0, 0.3236, 0.5]], "relaxed_in": "r²SCAN", "starting_structure": "a calculated one from the Alexandria database"}, "values": {"sites": {"Pd1": {"Vzz_1e21_V_per_m2": null}, "Pd2": {"Vzz_1e21_V_per_m2": null}, "Pd3": {"Vzz_1e21_V_per_m2": null}, "Sb": {"Vzz_1e21_V_per_m2": 13.2, "asymmetry": 0.12, "isotope": "121Sb", "quadrupole_coupling_size_MHz": 173, "highest_NQR_line_MHz": 51.9}, "As": {"Vzz_1e21_V_per_m2": -4.28, "asymmetry": 0.38, "Vzz_axis": "at 33° to its shortest bond (to Pd)", "isotope": "75As", "quadrupole_coupling_size_MHz": 32.2, "highest_NQR_line_MHz": 16.5}}}, "ground_state": {"method": "r²SCAN", "program": "dft", "energy_above_hull_meV_per_atom": 27, "magnetic_order": "none"}, "notes_on_the_results": {"notes": ["In 10²¹ V/m², Vzz comes out as −4.73 (asymmetry 0.23) at Pd1, −5.68 (asymmetry 0.57) at Pd2 and +3.12 (asymmetry 0.18) at Pd3. That isn't given as a value, since it's what is left of large parts that cancel, on which our codes have disagreed.", "By Löwdin's projections, As's p orbital along the axis of Vzz holds 1.19 electrons, and the two across it 1.15 each on average. These counts move charge from anions to cations, so they compare only between sites with like neighbours, and to about 0.03 electron. In our tests an imbalance of under 0.2 electron followed the gradient poorly.", "At Sb, a coarser mesh of k-points may change the gradient by up to a quarter, or by 0.04 × 10²¹ V/m² where it is small.", "The remaining notes are on the crystal's structure and ground state.", "Another structure of this formula, one from Alexandria in space group C2/m too but with its atoms arranged differently, lies 16 meV per atom below the crystal."]}, "run_times": {"this_property": ["r²SCAN single point with electric field gradients, 2 runs (11 atoms): 19 s (540 k-points) and 21 s (1,008 k-points) on 16 vCPUs.", "r²SCAN single point (11 atoms, 540 k-points): 56 s on 16 vCPUs (Intel Xeon).", "Together these used 26 vCPU-minutes."]}}